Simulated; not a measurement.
{"material": "amorphous Sc₀.₈Ta₀.₂O₁.₂₄N₀.₃₁ on Si₃Ge", "family": "amorphous insulators on silicon, germanium and other cubic channels", "design": {"channel": "Si3Ge", "host": "Sc", "guest": "Ta", "share": 0.2, "nitrogen": 0.2}, "what": "one cell of amorphous Sc₀.₈Ta₀.₂O₁.₂₄N₀.₃₁", "formula": "Sc32Ta8N12O50", "method": "Quenched from the melt with the learned potential PET-MAD, which also gave the vibrations, and relaxed with its cell in r²SCAN (our DFT code). The gap with vibrations is from one snapshot, so its difference from the gap at rest is noisy. A gap is at Γ. It passes over one filled level for every 20 anions, and up to as many empty ones that are spread over fewer than ten atoms. Our DFT code is version 0.2.0, and VASP is version 6.6.1, in our patched build r10. PET-MAD gives forces in two ways, as the gradient of its energy and by a quicker direct prediction, which needn't agree with it. This cell was quenched with the gradient, and the glasses in the method's own check against measurements with the direct forces. The optical permittivity is from r²SCAN in VASP.", "check_against_measurements": {"summary": "This method failed its check, against internal photoemission from one group on 12 channels and photoemission from seven groups on silicon. Between channels, a change in the insulator's conduction edge over the channel's valence edge was 0.68 eV off (root mean square), where 0.5 was allowed and predicting no change gives 0.70. A change of insulator was 0.69 eV off for electrons, against 0.64, and 0.87 for holes, against 0.92. Without silica, both were about twice as far off as predicting no change. Against internal photoemission, the conduction edges of insulators other than silica lay 0.5 eV too low on silicon, on average, and 0.5 eV too high on germanium. Barriers for holes were 0.7 eV too high on average, and Al₂O₃'s and HfO₂'s on silicon 0.9 to 2.3 eV too high. Nine of the alloy channels weren't compared, SiGe among them. The channel's gap, which the barrier for electrons subtracts, is unchecked, as are the density, the permittivity and the bonds.", "properties": {}}, "caveats": ["By our own rule, a cell is partly crystallised if its cations' strongest Bragg peak is over half a perfect crystal's. Glassy ones have 0.15 to 0.4 of it, and some lie between.", "The hybrid's gaps of these glasses can miss those of real films by about 2 eV either way. Silica's is 9.9 eV against a measured 8.9 (Afanas'ev and Stesmans, 2000)."], "quench_ps": 13.8, "partly_crystallised": false, "density_g_cm3": 4.469, "optical_permittivity_zz": 4.321, "gap_ev": {"r2scan": 3.149, "hse06": 4.013, "dielectric_dependent_pbe0": 4.616, "dielectric_dependent_pbe0_with_vibrations": 4.863}, "cations": {"Sc": {"anions_around": 5.5, "median_bond_angstrom": 2.099}, "Ta": {"anions_around": 5.5, "median_bond_angstrom": 2.015}}, "largest_force_left_ev_angstrom": 0.057, "structure_from_learned_potential": {"lattice_angstrom": [[11.204, 0.0, 0.0], [0.0, 11.204, 0.0], [0.0, 0.0, 11.204]], "sites_fractional": [["Sc", 0.6512, 0.447, 0.4083], ["Sc", 0.1141, 0.5759, 0.3352], ["O", 0.0416, 0.543, 0.1776], ["Ta", 0.6322, 0.4004, 0.1196], ["Sc", 0.6403, 0.1379, 0.866], ["O", 0.2556, 0.9169, 0.6599], ["O", 0.6269, 0.3031, 0.5094], ["Sc", 0.8344, 0.2023, 0.0416], ["O", 0.0649, 0.0121, 0.2447], ["O", 0.7954, 0.0462, 0.6591], ["Sc", 0.0168, 0.6516, 0.8036], ["N", 0.785, 0.4012, 0.0284], ["O", 0.1534, 0.8556, 0.9888], ["Sc", 0.0421, 0.9761, 0.0704], ["Sc", 0.1604, 0.7888, 0.5701], ["Sc", 0.0666, 0.7096, 0.0802], ["Ta", 0.5526, 0.8809, 0.8525], ["Ta", 0.0529, 0.8584, 0.3176], ["O", 0.4388, 0.7077, 0.3164], ["N", 0.654, 0.1863, 0.0639], ["Sc", 0.7884, 0.8699, 0.0326], ["O", 0.5327, 0.4091, 0.2751], ["O", 0.0394, 0.7033, 0.4461], ["O", 0.3936, 0.152, 0.5512], ["N", 0.6558, 0.047, 0.4694], ["Ta", 0.6582, 0.9453, 0.6111], ["O", 0.28, 0.5128, 0.3496], ["N", 0.5359, 0.7922, 0.6901], ["Sc", 0.4613, 0.3999, 0.8465], ["O", 0.2767, 0.4028, 0.8799], ["Sc", 0.134, 0.2006, 0.1912], ["Sc", 0.7614, 0.398, 0.8339], ["N", 0.3986, 0.8101, 0.8986], ["Sc", 0.3162, 0.9457, 0.0099], ["Sc", 0.9043, 0.4258, 0.1686], ["O", 0.8921, 0.8738, 0.3947], ["O", 0.6252, 0.5164, 0.8453], ["O", 0.5005, 0.3741, 0.0135], ["N", 0.0183, 0.4316, 0.448], ["Sc", 0.1508, 0.9075, 0.8064], ["Sc", 0.2453, 0.2161, 0.9331], ["O", 0.0734, 0.5052, 0.6867], ["O", 0.9971, 0.8011, 0.6605], ["O", 0.171, 0.2274, 0.3616], ["Sc", 0.8773, 0.9121, 0.778], ["O", 0.8838, 0.0292, 0.033], ["O", 0.187, 0.724, 0.76], ["O", 0.6748, 0.8102, 0.4691], ["O", 0.2656, 0.0385, 0.8576], ["O", 0.3264, 0.6899, 0.563], ["Sc", 0.9707, 0.1912, 0.7556], ["O", 0.0153, 0.0223, 0.7953], ["Sc", 0.1947, 0.3709, 0.7242], ["Sc", 0.3604, 0.0583, 0.7033], ["O", 0.3463, 0.5875, 0.0777], ["O", 0.1904, 0.0877, 0.0615], ["Sc", 0.3278, 0.8436, 0.2984], ["O", 0.3784, 0.2277, 0.7859], ["N", 0.8662, 0.3233, 0.6438], ["Sc", 0.5053, 0.7466, 0.4834], ["O", 0.7205, 0.9679, 0.8826], ["O", 0.9674, 0.2609, 0.1571], ["O", 0.5317, 0.5602, 0.4848], ["O", 0.7692, 0.8106, 0.6722], ["O", 0.9461, 0.8248, 0.1484], ["O", 0.8192, 0.2161, 0.8626], ["O", 0.5878, 0.5666, 0.117], ["Sc", 0.2139, 0.4816, 0.0235], ["Sc", 0.4779, 0.0762, 0.4187], ["Sc", 0.6906, 0.6631, 0.7705], ["Ta", 0.9245, 0.4727, 0.5974], ["O", 0.3954, 0.9392, 0.1658], ["N", 0.1617, 0.7502, 0.2368], ["O", 0.9104, 0.1751, 0.4337], ["O", 0.4982, 0.0235, 0.9636], ["N", 0.6458, 0.7551, 0.9248], ["O", 0.085, 0.5847, 0.9494], ["O", 0.3542, 0.3983, 0.6272], ["O", 0.9231, 0.7879, 0.9018], ["O", 0.4969, 0.1378, 0.2586], ["Sc", 0.3615, 0.5229, 0.5055], ["Sc", 0.7305, 0.9295, 0.3438], ["Sc", 0.8671, 0.7488, 0.5247], ["Ta", 0.0492, 0.2638, 0.4647], ["N", 0.6743, 0.9355, 0.172], ["O", 0.0965, 0.2658, 0.8491], ["O", 0.18, 0.897, 0.4233], ["O", 0.1087, 0.2362, 0.6206], ["N", 0.4116, 0.5811, 0.8095], ["O", 0.7584, 0.4187, 0.266], ["Sc", 0.7679, 0.1882, 0.5373], ["Sc", 0.498, 0.6363, 0.9723], ["N", 0.5496, 0.0272, 0.7211], ["O", 0.808, 0.5717, 0.5154], ["Sc", 0.4885, 0.2749, 0.6284], ["Ta", 0.5609, 0.055, 0.1296], ["Sc", 0.4262, 0.5529, 0.2323], ["Ta", 0.365, 0.7216, 0.746], ["O", 0.4343, 0.9076, 0.435], ["O", 0.6072, 0.2947, 0.7734], ["O", 0.2179, 0.3185, 0.0913], ["O", 0.8528, 0.5586, 0.757]]}, "structure_after_r2scan": {"lattice_angstrom": [[10.88, 0.096, 0.267], [0.096, 11.289, 0.107], [0.267, 0.107, 11.667]], "sites_fractional": [["Sc", 0.6201, 0.4088, 0.3741], ["Sc", 0.1008, 0.5756, 0.35], ["O", 0.0189, 0.5584, 0.2035], ["Ta", 0.6211, 0.3921, 0.1016], ["Sc", 0.6389, 0.1282, 0.8617], ["O", 0.2658, 0.9008, 0.6798], ["O", 0.609, 0.2801, 0.4967], ["Sc", 0.8305, 0.2043, 0.0366], ["O", 0.0578, 0.0201, 0.2569], ["O", 0.794, 0.0496, 0.6602], ["Sc", 0.0288, 0.6283, 0.8268], ["N", 0.7782, 0.4036, 0.0142], ["O", 0.1571, 0.855, 0.0016], ["Sc", 0.0421, 0.9703, 0.0923], ["Sc", 0.1697, 0.7958, 0.5796], ["Sc", 0.0782, 0.7066, 0.0984], ["Ta", 0.5608, 0.8704, 0.8533], ["Ta", 0.0685, 0.8737, 0.3409], ["O", 0.4446, 0.717, 0.3142], ["N", 0.6363, 0.2028, 0.0654], ["Sc", 0.7923, 0.8795, 0.0332], ["O", 0.5062, 0.3906, 0.2522], ["O", 0.054, 0.7124, 0.4546], ["O", 0.3866, 0.1395, 0.5594], ["N", 0.6661, 0.0403, 0.4744], ["Ta", 0.6579, 0.9415, 0.614], ["O", 0.2751, 0.5252, 0.362], ["N", 0.5391, 0.7889, 0.6966], ["Sc", 0.4606, 0.4133, 0.823], ["O", 0.2732, 0.3948, 0.8694], ["Sc", 0.1275, 0.2082, 0.1861], ["Sc", 0.7579, 0.3874, 0.8234], ["N", 0.3972, 0.8133, 0.8987], ["Sc", 0.3184, 0.9487, 0.0078], ["Sc", 0.8972, 0.4369, 0.1472], ["O", 0.8905, 0.8691, 0.3827], ["O", 0.6257, 0.5033, 0.7824], ["O", 0.499, 0.416, 0.9873], ["N", 0.017, 0.4429, 0.4646], ["Sc", 0.14, 0.893, 0.8265], ["Sc", 0.233, 0.2108, 0.9288], ["O", 0.0867, 0.4976, 0.693], ["O", 0.001, 0.8362, 0.6342], ["O", 0.1629, 0.2473, 0.3488], ["Sc", 0.8839, 0.9141, 0.7664], ["O", 0.8917, 0.0333, 0.0313], ["O", 0.1809, 0.7174, 0.7621], ["O", 0.6799, 0.8044, 0.4766], ["O", 0.2581, 0.033, 0.8651], ["O", 0.3434, 0.6873, 0.5737], ["Sc", 0.9676, 0.1856, 0.7506], ["O", 0.0211, 0.0228, 0.7849], ["Sc", 0.202, 0.3515, 0.7214], ["Sc", 0.3536, 0.0488, 0.7116], ["O", 0.3341, 0.5996, 0.0947], ["O", 0.1862, 0.0895, 0.0658], ["Sc", 0.3424, 0.858, 0.2988], ["O", 0.3546, 0.2208, 0.7732], ["N", 0.8598, 0.3276, 0.6519], ["Sc", 0.5091, 0.7405, 0.4741], ["O", 0.7274, 0.9611, 0.8812], ["O", 0.9607, 0.2706, 0.1427], ["O", 0.5275, 0.5472, 0.4485], ["O", 0.7718, 0.8164, 0.6731], ["O", 0.9351, 0.8167, 0.1217], ["O", 0.8141, 0.2083, 0.864], ["O", 0.5795, 0.5668, 0.1234], ["Sc", 0.2395, 0.4787, 0.0116], ["Sc", 0.4876, 0.0839, 0.4277], ["Sc", 0.7052, 0.6542, 0.7559], ["Ta", 0.9315, 0.4763, 0.6173], ["O", 0.3977, 0.9508, 0.1606], ["N", 0.1631, 0.7769, 0.2413], ["O", 0.9082, 0.191, 0.4374], ["O", 0.5062, 0.0204, 0.9667], ["N", 0.65, 0.7376, 0.9142], ["O", 0.0867, 0.575, 0.9759], ["O", 0.3699, 0.4036, 0.6337], ["O", 0.9588, 0.7924, 0.871], ["O", 0.4976, 0.1307, 0.2672], ["Sc", 0.3576, 0.5239, 0.5088], ["Sc", 0.722, 0.9218, 0.3458], ["Sc", 0.8781, 0.7618, 0.5285], ["Ta", 0.0491, 0.2747, 0.4661], ["N", 0.6777, 0.946, 0.1721], ["O", 0.0881, 0.2597, 0.8422], ["O", 0.1998, 0.9065, 0.4336], ["O", 0.11, 0.2353, 0.6118], ["N", 0.4013, 0.5872, 0.8323], ["O", 0.7455, 0.4108, 0.2444], ["Sc", 0.7647, 0.1875, 0.5442], ["Sc", 0.493, 0.6306, 0.9816], ["N", 0.5488, 0.0226, 0.7262], ["O", 0.8188, 0.5975, 0.5707], ["Sc", 0.4821, 0.2599, 0.6337], ["Ta", 0.554, 0.0566, 0.1331], ["Sc", 0.4237, 0.5609, 0.2378], ["Ta", 0.3677, 0.7243, 0.7541], ["O", 0.4564, 0.9103, 0.4258], ["O", 0.5987, 0.2785, 0.7703], ["O", 0.2172, 0.3191, 0.0804], ["O", 0.8667, 0.5448, 0.7827]]}, "run_times": ["r²SCAN and HSE06 on the channel's crystal in our DFT code (8 atoms): 120 s on 16 vCPUs (Intel Xeon).", "melt and quench of the insulator on the channel with PET-MAD, 10 runs (230 atoms): 471 to 2,065 s each on 16 vCPUs (AMD EPYC, Intel Xeon).", "r²SCAN relaxation of the stack in our DFT code, 10 runs (230 atoms): 174 to 432 s each on 16 vCPUs (AMD EPYC, Intel Xeon).", "melt, quench and vibrations of the glass with PET-MAD, on its energy's gradient, 6 runs (102 atoms): 2,633 to 3,843 s each on 4 vCPUs (AMD EPYC).", "r²SCAN relaxation of the glass in our DFT code, 6 runs (102 atoms): 72 to 853 s each on 16 vCPUs (AMD EPYC, Intel Xeon).", "levels of the glass in our DFT code, once with HSE06 and twice with dielectric-dependent PBE0, 6 runs (102 atoms): 200 to 387 s each on 16 vCPUs (AMD EPYC, Intel Xeon)."]}